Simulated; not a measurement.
{"formula": "Mg2Ru2In", "space_group": "Cmmm", "property": "magnetic ground state among collinear orders", "method": {"name": "r²SCAN", "program": "dft", "known_error": "On metals with no moment on V to Ni or in an f shell in our tests, it told rightly whether a magnet has a net moment or is an antiferromagnet in 4 of 7, gave moments to 7 of 18 that have no magnetic order, and made weak magnets' moments several times too large. Its competing phases and elements may have used any of our builds. Put on one zero, their energies agreed within 0.13 meV per atom in nine of ten, but about one magnetic run in fifty ended in another state."}, "notes": ["The moments are spins alone, and a site's is that within a sphere whose radius is about 0.4 of its atom's shortest bond."], "caution": "Some of these results are doubtful; see the notes after them.", "structure": {"cell": {"a": 2.902, "b": 13.73, "c": 4.576}, "sites": [["Mg", "4i", 0, 0.3466, 0], ["Ru", "4j", 0, 0.1733, 0.5], ["In", "2c", 0.5, 0, 0.5]], "relaxed_in": "r²SCAN", "starting_structure": "a calculated one from the Alexandria database"}, "values": {"magnetic_order": "antiferromagnetic", "kind_of_order_is_decided_in_this_method": true, "net_moment_μB_per_formula_unit": 0.0, "site_moments_μB": {"Ru": [0.28, -0.28]}, "list_of_orders": [{"order": "the ground state's order (spins opposed in all of the Ru–Ru pairs at 2.55 Å, all at 4.56 Å and all at 4.76 Å)", "energy_meV_per_magnetic_atom": -5.2}, {"order": "spins opposed in all of the Ru–Ru pairs at 2.55 Å, all at 4.56 Å and none at 4.76 Å", "energy_meV_per_magnetic_atom": -4.4}, {"order": "spins opposed in all of the Ru–Ru pairs at 2.55 Å, none at 4.56 Å and all at 4.76 Å (0.2 μB on Ru)", "energy_meV_per_magnetic_atom": -0.8}, {"order": "no moments", "energy_meV_per_magnetic_atom": 0}]}, "ground_state": {"method": "r²SCAN", "program": "dft", "energy_above_hull_meV_per_atom": 90}, "notes_on_the_results": {"notes": ["By their coarse meshes of k-points, the list's energies can be several meV off.", "Spins are opposed in all of the Ru–Ru pairs at 2.56 Å and in none at 2.90 Å. Only some starts reach its moments, and DFT often gives such a metal moments that the real one lacks, so this one's may not be real.", "This is the lowest state found from 14 collinear starts. The list's distances and energies, per Ru, are from rougher runs with fewer k-points, on the structure relaxed from parallel spins. With the two compared states relaxed and with the full k-points, this state lies 6.1 meV per Ru below the state without moments."]}}